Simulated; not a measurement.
{"material": "amorphous HfTiO₄ on InGaAs₂", "family": "amorphous insulators on silicon, germanium and other cubic channels", "design": {"channel": "InGaAs2", "host": "Ti", "guest": "Hf", "share": 0.5, "nitrogen": 0}, "what": "one periodic stack of amorphous HfTiO₄ and InGaAs₂(001), with two interfaces", "formula": "Ga24Hf23In24Ti23As40O104", "method": "A stack is periodic, with two abrupt interfaces on InGaAs₂(001), and has no native oxide, interlayer, hydrogen or fixed charge. Both of the channel's faces end in Ga and In. The insulator has just enough extra anions to take the electrons of the faces' cut bonds. The channel is an unstrained, ordered cell of eight atoms, and not a random alloy. The insulator was melted and quenched between the faces by the learned potential PET-MAD, with every mass set to 25 u, under restraints that keep the channel whole, its back bonds free of anions, the anions apart and the film unpolarised. Then r²SCAN relaxed it for up to about eight steps at one k-point, with the channel's inner planes held, and lined up the two sides by the potentials at their atoms. The insulator's edges are medians over 6 cells of the glass alone, which PET-MAD quenched and r²SCAN relaxed. They are from PBE0 with 1/ε∞ of exact exchange, in one snapshot of PET-MAD's zero-point and 300 K vibrations. The channel's edges are HSE06's at r²SCAN's lattice, with the valence edge raised as spin–orbit coupling raises r²SCAN's. The code is our DFT code, but for the channel's lattice and spin–orbit shift and the glass's ε∞, which are VASP's.", "check_against_measurements": {"summary": "This method failed its check, against internal photoemission from one group on 12 channels and photoemission from seven groups on silicon. Between channels, a change in the insulator's conduction edge over the channel's valence edge was 0.68 eV off (root mean square), where 0.5 was allowed and predicting no change gives 0.70. A change of insulator was 0.69 eV off for electrons, against 0.64, and 0.87 for holes, against 0.92. Without silica, both were about twice as far off as predicting no change. Against internal photoemission, the conduction edges of insulators other than silica lay 0.5 eV too low on silicon, on average, and 0.5 eV too high on germanium. Barriers for holes were 0.7 eV too high on average, and Al₂O₃'s and HfO₂'s on silicon 0.9 to 2.3 eV too high. Nine of the alloy channels weren't compared, SiGe among them. The channel's gap, which the barrier for electrons subtracts, is unchecked, as are the density, the permittivity and the bonds.", "properties": {}}, "caveats": ["The potential feels no long-range field, and it sets where the ions near the interface end up, and so the interface's dipole. Melting eight pairs again in r²SCAN moved their mean barriers by up to 0.7 eV, and the standard errors leave that out.", "A stack has a gap if r²SCAN gives it over 0.3 eV at its one k-point. The others are averaged in, and the mean is unsound if they are the majority.", "By our own rule, a cell is partly crystallised if its cations' strongest Bragg peak is over half a perfect crystal's. Glassy ones have 0.15 to 0.4 of it, and some lie between.", "The hybrid's gaps of these glasses can miss those of real films by about 2 eV either way. Silica's is 9.9 eV against a measured 8.9 (Afanas'ev and Stesmans, 2000)."], "against_photoemission": "This very pair wasn't compared. In the check's HfO₂ on InGaAs₂, the insulator's conduction edge over the channel's valence edge is within 0.1 eV of one group's measured value, and the barrier for holes is 0.55 eV above what follows from that group's gap of the insulator. This design may miss by another amount.", "this_stack": {"electron_barrier_ev": 1.615, "hole_barrier_ev": 2.993, "r2scan_gap_at_one_k_point_ev": 1.147}, "mean_of_all_stacks": {"electron_barrier_ev": 1.813, "hole_barrier_ev": 2.796, "percent_with_a_gap": 100.0}, "partly_crystallised": false, "strongest_bragg_peak_of_the_cations": 0.167, "mean_atom_of_the_channel_faces": {"bonds_to_insulator_anions": 2.438, "bonds_to_insulator_cations": 0.188, "bonds_along_the_face": 0.0, "share_with_under_four_bonds": 0.0}, "largest_force_left_ev_angstrom": 0.078, "quench_ps": 14.1, "structure_from_learned_potential": {"lattice_angstrom": [[11.782, 0.0, 0.0], [0.0, 11.782, 0.0], [0.0, 0.0, 30.217]], "sites_fractional": [["Ga", 0.0, 0.0122, 0.4753], ["In", 0.2231, 0.2184, 0.4792], ["Ga", 0.9607, 0.4775, 0.4905], ["In", 0.2887, 0.8098, 0.5013], ["Ga", 0.5142, 0.0276, 0.4872], ["In", 0.7453, 0.2598, 0.4884], ["Ga", 0.4959, 0.5329, 0.4931], ["In", 0.723, 0.719, 0.4853], ["As", 0.1062, 0.3789, 0.4423], ["As", 0.3864, 0.1243, 0.4343], ["As", 0.1193, 0.8696, 0.4396], ["As", 0.3835, 0.6532, 0.443], ["As", 0.5997, 0.3845, 0.4444], ["As", 0.8785, 0.1408, 0.4353], ["As", 0.6169, 0.8796, 0.4412], ["As", 0.8757, 0.6164, 0.4384], ["Ga", 0.002, 0.257, 0.3885], ["In", 0.247, 0.9941, 0.3887], ["Ga", 0.0014, 0.7482, 0.3908], ["In", 0.2533, 0.5095, 0.3946], ["Ga", 0.4991, 0.2541, 0.3899], ["In", 0.7494, 0.9994, 0.39], ["Ga", 0.5025, 0.7558, 0.3903], ["In", 0.7412, 0.4923, 0.39], ["As", 0.1151, 0.125, 0.3412], ["As", 0.385, 0.375, 0.3412], ["As", 0.1151, 0.625, 0.3412], ["As", 0.385, 0.875, 0.3412], ["As", 0.6151, 0.125, 0.3412], ["As", 0.885, 0.375, 0.3412], ["As", 0.6151, 0.625, 0.3412], ["As", 0.885, 0.875, 0.3412], ["Ga", 0.0, 0.0, 0.2924], ["In", 0.25, 0.25, 0.2924], ["Ga", 0.0, 0.5, 0.2924], ["In", 0.25, 0.75, 0.2924], ["Ga", 0.5, 0.0, 0.2924], ["In", 0.75, 0.25, 0.2924], ["Ga", 0.5, 0.5, 0.2924], ["In", 0.75, 0.75, 0.2924], ["As", 0.1151, 0.375, 0.2437], ["As", 0.385, 0.125, 0.2437], ["As", 0.1151, 0.875, 0.2437], ["As", 0.385, 0.625, 0.2437], ["As", 0.6151, 0.375, 0.2437], ["As", 0.885, 0.125, 0.2437], ["As", 0.6151, 0.875, 0.2437], ["As", 0.885, 0.625, 0.2437], ["Ga", 0.0, 0.25, 0.195], ["In", 0.25, 0.0, 0.195], ["Ga", 0.0, 0.75, 0.195], ["In", 0.25, 0.5, 0.195], ["Ga", 0.5, 0.25, 0.195], ["In", 0.75, 0.0, 0.195], ["Ga", 0.5, 0.75, 0.195], ["In", 0.75, 0.5, 0.195], ["As", 0.1151, 0.125, 0.1462], ["As", 0.385, 0.375, 0.1462], ["As", 0.1151, 0.625, 0.1462], ["As", 0.385, 0.875, 0.1462], ["As", 0.6151, 0.125, 0.1462], ["As", 0.885, 0.375, 0.1462], ["As", 0.6151, 0.625, 0.1462], ["As", 0.885, 0.875, 0.1462], ["Ga", 0.9918, 0.0039, 0.096], ["In", 0.2564, 0.244, 0.0982], ["Ga", 0.0001, 0.4995, 0.0963], ["In", 0.2542, 0.7505, 0.0968], ["Ga", 0.5017, 0.9953, 0.0955], ["In", 0.7516, 0.2473, 0.0932], ["Ga", 0.5084, 0.4974, 0.0966], ["In", 0.7592, 0.7433, 0.0942], ["As", 0.1131, 0.3612, 0.0508], ["As", 0.3869, 0.124, 0.0448], ["As", 0.1079, 0.8698, 0.0504], ["As", 0.4007, 0.6297, 0.0476], ["As", 0.6129, 0.3732, 0.0438], ["As", 0.873, 0.1119, 0.0411], ["As", 0.6237, 0.8746, 0.0468], ["As", 0.8877, 0.6118, 0.0425], ["Ga", 0.9854, 0.253, 0.998], ["In", 0.2141, 0.0215, 0.0048], ["Ga", 0.0349, 0.7168, 0.9976], ["In", 0.2632, 0.487, 0.013], ["Ga", 0.5264, 0.2174, 0.9928], ["In", 0.7068, 0.0072, 0.9828], ["Ga", 0.5343, 0.7354, 0.9959], ["In", 0.7551, 0.473, 0.9872], ["O", 0.1325, 0.5961, 0.9807], ["Hf", 0.6867, 0.2297, 0.9089], ["O", 0.2002, 0.6575, 0.5263], ["Ti", 0.0739, 0.6226, 0.654], ["O", 0.9077, 0.3654, 0.9663], ["Ti", 0.6903, 0.9103, 0.6447], ["O", 0.4711, 0.5358, 0.8495], ["O", 0.6839, 0.4049, 0.9208], ["O", 0.4075, 0.9501, 0.5213], ["O", 0.5511, 0.308, 0.5729], ["O", 0.7691, 0.5365, 0.5893], ["O", 0.2287, 0.9274, 0.796], ["O", 0.7568, 0.9699, 0.5957], ["Hf", 0.6641, 0.655, 0.7347], ["O", 0.2605, 0.4932, 0.7474], ["Hf", 0.6441, 0.9727, 0.7719], ["O", 0.1578, 0.2991, 0.7871], ["Ti", 0.908, 0.4542, 0.5819], ["O", 0.804, 0.4855, 0.8539], ["Hf", 0.9586, 0.734, 0.7422], ["O", 0.3266, 0.6255, 0.6813], ["Ti", 0.0015, 0.9108, 0.6519], ["Hf", 0.4322, 0.9474, 0.9232], ["Hf", 0.1222, 0.3848, 0.7344], ["Ti", 0.1598, 0.3616, 0.6336], ["O", 0.6542, 0.6502, 0.9746], ["O", 0.0976, 0.3995, 0.9111], ["Ti", 0.7709, 0.2514, 0.672], ["Hf", 0.3113, 0.6148, 0.5775], ["Hf", 0.6354, 0.4677, 0.86], ["Hf", 0.9254, 0.4442, 0.9024], ["O", 0.7429, 0.0566, 0.9156], ["O", 0.7344, 0.7763, 0.5496], ["O", 0.3178, 0.2657, 0.5304], ["O", 0.6965, 0.803, 0.7677], ["O", 0.0105, 0.0174, 0.6059], ["O", 0.857, 0.2744, 0.7919], ["Hf", 0.9321, 0.0557, 0.7313], ["O", 0.3566, 0.781, 0.5713], ["O", 0.5691, 0.1349, 0.7761], ["O", 0.0131, 0.0989, 0.787], ["Hf", 0.3829, 0.3389, 0.5782], ["Ti", 0.6047, 0.1669, 0.5785], ["O", 0.9687, 0.4423, 0.7402], ["O", 0.6781, 0.9246, 0.8371], ["O", 0.0898, 0.1413, 0.9676], ["O", 0.4673, 0.9351, 0.766], ["O", 0.9992, 0.4355, 0.8332], ["O", 0.9672, 0.8902, 0.7645], ["O", 0.4691, 0.0568, 0.8778], ["Hf", 0.4205, 0.2176, 0.8758], ["O", 0.1404, 0.2651, 0.6855], ["O", 0.3234, 0.8061, 0.7333], ["O", 0.2694, 0.457, 0.6045], ["O", 0.2689, 0.9516, 0.9433], ["O", 0.5315, 0.7307, 0.6978], ["O", 0.7248, 0.77, 0.6336], ["O", 0.8951, 0.1823, 0.691], ["Hf", 0.0666, 0.9526, 0.8169], ["O", 0.154, 0.6602, 0.6071], ["Ti", 0.1303, 0.1226, 0.9086], ["Ti", 0.2662, 0.6594, 0.7405], ["O", 0.1421, 0.869, 0.5443], ["O", 0.0859, 0.7854, 0.8442], ["O", 0.4974, 0.4214, 0.6754], ["O", 0.1306, 0.9851, 0.8791], ["O", 0.654, 0.5817, 0.66], ["O", 0.5147, 0.7716, 0.8289], ["O", 0.8544, 0.2729, 0.8868], ["O", 0.1157, 0.6695, 0.7575], ["O", 0.4798, 0.614, 0.611], ["Ti", 0.896, 0.1759, 0.8397], ["Hf", 0.064, 0.6101, 0.831], ["Ti", 0.6963, 0.2318, 0.7894], ["O", 0.9198, 0.6274, 0.7927], ["Ti", 0.1787, 0.5399, 0.9264], ["O", 0.9403, 0.5693, 0.635], ["O", 0.3986, 0.4946, 0.539], ["O", 0.3339, 0.6695, 0.7962], ["O", 0.1114, 0.0973, 0.5088], ["Hf", 0.6513, 0.6531, 0.5911], ["O", 0.0896, 0.0146, 0.6868], ["O", 0.5254, 0.0099, 0.9689], ["O", 0.3393, 0.96, 0.6592], ["O", 0.2629, 0.6678, 0.9016], ["O", 0.0474, 0.198, 0.8669], ["O", 0.032, 0.5946, 0.8938], ["O", 0.7382, 0.4864, 0.7258], ["Ti", 0.7427, 0.697, 0.9263], ["Ti", 0.6729, 0.746, 0.8299], ["O", 0.8411, 0.5795, 0.9358], ["O", 0.533, 0.8902, 0.6292], ["O", 0.5747, 0.2956, 0.8592], ["O", 0.7341, 0.1535, 0.8403], ["O", 0.4765, 0.7771, 0.9373], ["O", 0.9688, 0.8057, 0.6002], ["O", 0.0464, 0.7625, 0.6825], ["Hf", 0.1747, 0.8227, 0.9023], ["O", 0.6062, 0.6151, 0.5228], ["Hf", 0.8482, 0.4585, 0.7882], ["O", 0.7608, 0.8517, 0.94], ["O", 0.6252, 0.6467, 0.8854], ["O", 0.4798, 0.0926, 0.5897], ["Ti", 0.3567, 0.847, 0.7977], ["O", 0.9139, 0.9752, 0.5241], ["O", 0.9471, 0.7588, 0.5185], ["O", 0.2399, 0.0389, 0.595], ["O", 0.061, 0.8013, 0.9476], ["O", 0.5192, 0.551, 0.7411], ["O", 0.7986, 0.7667, 0.8672], ["O", 0.6842, 0.6073, 0.8001], ["O", 0.6212, 0.9541, 0.7031], ["O", 0.3432, 0.8428, 0.8663], ["Hf", 0.4576, 0.8849, 0.6986], ["O", 0.0335, 0.3614, 0.6003], ["Ti", 0.4715, 0.5847, 0.6729], ["Ti", 0.4173, 0.1815, 0.7645], ["O", 0.4479, 0.3428, 0.764], ["Ti", 0.568, 0.4027, 0.7277], ["O", 0.8631, 0.3781, 0.5251], ["O", 0.2997, 0.4663, 0.9456], ["O", 0.6781, 0.1933, 0.9757], ["O", 0.8714, 0.9361, 0.6798], ["O", 0.7009, 0.1782, 0.6271], ["Ti", 0.0589, 0.7201, 0.552], ["O", 0.1318, 0.4856, 0.6735], ["O", 0.2047, 0.5109, 0.8353], ["O", 0.3352, 0.3534, 0.8462], ["Hf", 0.2346, 0.1089, 0.6655], ["O", 0.7787, 0.071, 0.7594], ["Hf", 0.1602, 0.3372, 0.8509], ["Ti", 0.7862, 0.9345, 0.8813], ["O", 0.9927, 0.5481, 0.5458], ["O", 0.6706, 0.2736, 0.7195], ["Ti", 0.8563, 0.8746, 0.5632], ["O", 0.3415, 0.137, 0.7141], ["O", 0.8214, 0.3847, 0.6467], ["O", 0.8291, 0.6704, 0.7067], ["O", 0.251, 0.2059, 0.8968], ["O", 0.6712, 0.3878, 0.7949], ["O", 0.9104, 0.0033, 0.8538], ["O", 0.489, 0.2463, 0.9354], ["Hf", 0.436, 0.6917, 0.8795], ["Ti", 0.7984, 0.5328, 0.6679], ["O", 0.2769, 0.2473, 0.6232], ["Hf", 0.395, 0.9425, 0.5928], ["O", 0.3532, 0.1529, 0.8129], ["Ti", 0.1141, 0.0125, 0.5624], ["Hf", 0.3596, 0.4784, 0.8033], ["O", 0.6285, 0.1243, 0.5167]]}, "structure_after_r2scan": {"lattice_angstrom": [[11.782, 0.0, 0.0], [0.0, 11.782, 0.0], [0.0, 0.0, 30.217]], "sites_fractional": [["Ga", 0.0025, 0.0091, 0.4749], ["In", 0.2221, 0.2151, 0.4805], ["Ga", 0.9621, 0.4718, 0.4892], ["In", 0.2903, 0.8061, 0.5014], ["Ga", 0.5108, 0.0237, 0.4882], ["In", 0.7434, 0.2537, 0.4893], ["Ga", 0.4976, 0.5282, 0.4944], ["In", 0.7248, 0.718, 0.4883], ["As", 0.1075, 0.3751, 0.4421], ["As", 0.3862, 0.1245, 0.4353], ["As", 0.1218, 0.8665, 0.4398], ["As", 0.3861, 0.6506, 0.4438], ["As", 0.6, 0.3809, 0.4454], ["As", 0.878, 0.1379, 0.4362], ["As", 0.6173, 0.8772, 0.4431], ["As", 0.8762, 0.6162, 0.4399], ["Ga", 0.0012, 0.2554, 0.3884], ["In", 0.2475, 0.9941, 0.3889], ["Ga", 0.001, 0.7476, 0.3908], ["In", 0.2538, 0.5092, 0.3948], ["Ga", 0.499, 0.253, 0.3899], ["In", 0.7481, 0.9978, 0.3905], ["Ga", 0.503, 0.7552, 0.3906], ["In", 0.7419, 0.4926, 0.3907], ["As", 0.1151, 0.125, 0.3412], ["As", 0.385, 0.375, 0.3412], ["As", 0.1151, 0.625, 0.3412], ["As", 0.385, 0.875, 0.3412], ["As", 0.6151, 0.125, 0.3412], ["As", 0.885, 0.375, 0.3412], ["As", 0.6151, 0.625, 0.3412], ["As", 0.885, 0.875, 0.3412], ["Ga", 0.0, 0.0, 0.2924], ["In", 0.25, 0.25, 0.2924], ["Ga", 0.0, 0.5, 0.2924], ["In", 0.25, 0.75, 0.2924], ["Ga", 0.5, 0.0, 0.2924], ["In", 0.75, 0.25, 0.2924], ["Ga", 0.5, 0.5, 0.2924], ["In", 0.75, 0.75, 0.2924], ["As", 0.1151, 0.375, 0.2437], ["As", 0.385, 0.125, 0.2437], ["As", 0.1151, 0.875, 0.2437], ["As", 0.385, 0.625, 0.2437], ["As", 0.6151, 0.375, 0.2437], ["As", 0.885, 0.125, 0.2437], ["As", 0.6151, 0.875, 0.2437], ["As", 0.885, 0.625, 0.2437], ["Ga", 0.0, 0.25, 0.195], ["In", 0.25, 0.0, 0.195], ["Ga", 0.0, 0.75, 0.195], ["In", 0.25, 0.5, 0.195], ["Ga", 0.5, 0.25, 0.195], ["In", 0.75, 0.0, 0.195], ["Ga", 0.5, 0.75, 0.195], ["In", 0.75, 0.5, 0.195], ["As", 0.1151, 0.125, 0.1462], ["As", 0.385, 0.375, 0.1462], ["As", 0.1151, 0.625, 0.1462], ["As", 0.385, 0.875, 0.1462], ["As", 0.6151, 0.125, 0.1462], ["As", 0.885, 0.375, 0.1462], ["As", 0.6151, 0.625, 0.1462], ["As", 0.885, 0.875, 0.1462], ["Ga", 0.9919, 0.0028, 0.0961], ["In", 0.2543, 0.2461, 0.0991], ["Ga", 0.0006, 0.4989, 0.0964], ["In", 0.2532, 0.7511, 0.0966], ["Ga", 0.5018, 0.9934, 0.0968], ["In", 0.7474, 0.2514, 0.0929], ["Ga", 0.5127, 0.4943, 0.096], ["In", 0.7594, 0.7424, 0.0944], ["As", 0.1141, 0.3622, 0.0507], ["As", 0.3815, 0.1169, 0.0491], ["As", 0.1043, 0.8672, 0.0503], ["As", 0.4012, 0.6295, 0.0485], ["As", 0.6038, 0.3652, 0.0431], ["As", 0.8726, 0.1134, 0.042], ["As", 0.6238, 0.8752, 0.0474], ["As", 0.8865, 0.6092, 0.0431], ["Ga", 0.988, 0.253, 0.9994], ["In", 0.2115, 0.0204, 0.0059], ["Ga", 0.0341, 0.7116, 0.9982], ["In", 0.2663, 0.4855, 0.0129], ["Ga", 0.508, 0.174, 0.9886], ["In", 0.7135, 0.0059, 0.9843], ["Ga", 0.534, 0.7338, 0.9979], ["In", 0.7516, 0.4693, 0.9903], ["O", 0.1316, 0.5906, 0.9818], ["Hf", 0.6999, 0.2273, 0.9081], ["O", 0.2048, 0.6514, 0.5262], ["Ti", 0.0642, 0.6161, 0.6507], ["O", 0.9052, 0.3617, 0.9681], ["Ti", 0.6813, 0.9055, 0.6439], ["O", 0.467, 0.5308, 0.8511], ["O", 0.6949, 0.4025, 0.9232], ["O", 0.4044, 0.9479, 0.5232], ["O", 0.5527, 0.3072, 0.5761], ["O", 0.7668, 0.5205, 0.5852], ["O", 0.2278, 0.9198, 0.7985], ["O", 0.7654, 0.9533, 0.5974], ["Hf", 0.6633, 0.649, 0.735], ["O", 0.2574, 0.4913, 0.7491], ["Hf", 0.6404, 0.9657, 0.7728], ["O", 0.1549, 0.3005, 0.7871], ["Ti", 0.9054, 0.4474, 0.5795], ["O", 0.801, 0.4825, 0.8555], ["Hf", 0.9566, 0.7254, 0.7437], ["O", 0.327, 0.6197, 0.6829], ["Ti", 0.0058, 0.8948, 0.6546], ["Hf", 0.4317, 0.944, 0.9241], ["Hf", 0.1188, 0.3856, 0.7345], ["Ti", 0.1589, 0.3588, 0.6346], ["O", 0.6539, 0.648, 0.9777], ["O", 0.0938, 0.3948, 0.9124], ["Ti", 0.7584, 0.2316, 0.6716], ["Hf", 0.3151, 0.6089, 0.5778], ["Hf", 0.6324, 0.4634, 0.8629], ["Hf", 0.9209, 0.4411, 0.9046], ["O", 0.7521, 0.0529, 0.9172], ["O", 0.7475, 0.7636, 0.5538], ["O", 0.3122, 0.262, 0.5331], ["O", 0.6943, 0.7953, 0.7692], ["O", 0.9962, 0.9899, 0.6064], ["O", 0.8593, 0.2694, 0.7907], ["Hf", 0.9303, 0.0423, 0.7315], ["O", 0.3532, 0.7779, 0.5745], ["O", 0.5682, 0.1284, 0.7786], ["O", 0.0097, 0.0905, 0.7871], ["Hf", 0.3817, 0.3308, 0.5805], ["Ti", 0.5913, 0.1621, 0.5797], ["O", 0.9656, 0.4459, 0.7406], ["O", 0.6755, 0.9201, 0.8384], ["O", 0.0884, 0.1395, 0.9688], ["O", 0.4653, 0.9283, 0.7668], ["O", 0.9961, 0.4334, 0.8342], ["O", 0.9657, 0.8803, 0.7675], ["O", 0.4759, 0.059, 0.8822], ["Hf", 0.4138, 0.216, 0.8807], ["O", 0.1354, 0.2641, 0.687], ["O", 0.3212, 0.8012, 0.7341], ["O", 0.273, 0.4519, 0.607], ["O", 0.2707, 0.9468, 0.9453], ["O", 0.5289, 0.7242, 0.699], ["O", 0.7078, 0.7619, 0.6371], ["O", 0.8839, 0.1647, 0.6904], ["Hf", 0.0656, 0.9448, 0.8184], ["O", 0.1565, 0.648, 0.6065], ["Ti", 0.1195, 0.1214, 0.9086], ["Ti", 0.2613, 0.6558, 0.7417], ["O", 0.1448, 0.8616, 0.5463], ["O", 0.0841, 0.7817, 0.8471], ["O", 0.4895, 0.413, 0.6764], ["O", 0.1256, 0.982, 0.8811], ["O", 0.6585, 0.5671, 0.6619], ["O", 0.5137, 0.7657, 0.8307], ["O", 0.8598, 0.2679, 0.8868], ["O", 0.1134, 0.666, 0.7626], ["O", 0.4824, 0.6091, 0.6124], ["Ti", 0.8964, 0.1667, 0.8374], ["Hf", 0.0603, 0.6075, 0.8327], ["Ti", 0.7001, 0.2237, 0.7863], ["O", 0.9149, 0.6247, 0.7952], ["Ti", 0.1761, 0.5366, 0.9266], ["O", 0.9298, 0.5519, 0.6367], ["O", 0.4008, 0.4877, 0.5405], ["O", 0.3314, 0.667, 0.7973], ["O", 0.1138, 0.0914, 0.5094], ["Hf", 0.6549, 0.6418, 0.5918], ["O", 0.0861, 0.0076, 0.688], ["O", 0.52, 0.0102, 0.9724], ["O", 0.3345, 0.9583, 0.6614], ["O", 0.2624, 0.667, 0.9036], ["O", 0.0421, 0.1944, 0.8646], ["O", 0.0285, 0.5903, 0.8956], ["O", 0.7347, 0.4758, 0.7304], ["Ti", 0.74, 0.6928, 0.9286], ["Ti", 0.6707, 0.7389, 0.8306], ["O", 0.8406, 0.5793, 0.9387], ["O", 0.5254, 0.8965, 0.6292], ["O", 0.5675, 0.2962, 0.871], ["O", 0.7323, 0.1549, 0.8406], ["O", 0.4785, 0.7757, 0.9387], ["O", 0.9752, 0.7796, 0.6031], ["O", 0.0524, 0.7469, 0.6853], ["Hf", 0.1761, 0.8217, 0.9042], ["O", 0.6028, 0.6167, 0.5244], ["Hf", 0.846, 0.4542, 0.7906], ["O", 0.7568, 0.8492, 0.9413], ["O", 0.6218, 0.6393, 0.8879], ["O", 0.458, 0.1015, 0.5902], ["Ti", 0.356, 0.84, 0.7987], ["O", 0.9308, 0.9721, 0.5275], ["O", 0.9522, 0.757, 0.5199], ["O", 0.2239, 0.0329, 0.5982], ["O", 0.0632, 0.7972, 0.9489], ["O", 0.5191, 0.5432, 0.7411], ["O", 0.7939, 0.7613, 0.869], ["O", 0.6793, 0.5997, 0.8013], ["O", 0.6195, 0.9459, 0.7045], ["O", 0.3461, 0.8413, 0.8684], ["Hf", 0.4547, 0.8796, 0.699], ["O", 0.0323, 0.358, 0.6021], ["Ti", 0.4695, 0.5789, 0.6734], ["Ti", 0.4143, 0.174, 0.7674], ["O", 0.4434, 0.3365, 0.7663], ["Ti", 0.559, 0.3945, 0.7283], ["O", 0.8669, 0.3694, 0.5241], ["O", 0.2994, 0.4663, 0.9455], ["O", 0.6609, 0.1889, 0.9722], ["O", 0.8783, 0.9138, 0.6846], ["O", 0.6817, 0.1492, 0.6304], ["Ti", 0.0645, 0.7086, 0.5517], ["O", 0.1288, 0.4869, 0.6739], ["O", 0.2025, 0.5089, 0.8384], ["O", 0.3307, 0.3488, 0.8478], ["Hf", 0.2308, 0.1059, 0.6675], ["O", 0.7779, 0.0618, 0.7614], ["Hf", 0.1552, 0.3342, 0.8513], ["Ti", 0.7844, 0.928, 0.882], ["O", 0.9941, 0.5423, 0.5454], ["O", 0.6654, 0.2654, 0.7203], ["Ti", 0.8714, 0.8651, 0.5659], ["O", 0.3339, 0.1315, 0.7176], ["O", 0.8058, 0.3665, 0.6489], ["O", 0.8281, 0.6581, 0.7093], ["O", 0.2386, 0.201, 0.8948], ["O", 0.6672, 0.3725, 0.7999], ["O", 0.9076, 0.9986, 0.8539], ["O", 0.4281, 0.2351, 0.9442], ["Hf", 0.435, 0.6871, 0.8816], ["Ti", 0.7978, 0.5116, 0.6733], ["O", 0.2743, 0.243, 0.6261], ["Hf", 0.3827, 0.9427, 0.5936], ["O", 0.3521, 0.1455, 0.816], ["Ti", 0.1025, 0.0021, 0.5618], ["Hf", 0.3548, 0.4729, 0.8055], ["O", 0.6231, 0.1197, 0.5194]]}, "definitions": "The barrier for holes is the channel's valence edge less the insulator's, and that for electrons is the insulator's conduction edge less the channel's. By our own rule, the glass's valence edge passes over one filled level for every 20 anions, which in oxides usually puts it 0.2 to 0.7 eV under the highest, and with nitrogen can put it further. Its conduction edge passes over up to as many empty levels that are spread over fewer than ten atoms.", "run_times": ["r²SCAN and HSE06 on the channel's crystal in our DFT code (8 atoms): 279 s on 16 vCPUs (AMD EPYC).", "melt, quench and vibrations of the glass with PET-MAD, 6 runs (102 atoms): 2,140 to 2,190 s each on 4 vCPUs (AMD EPYC).", "r²SCAN relaxation of the glass in our DFT code, 6 runs (102 atoms): 198 to 529 s each on 16 vCPUs (AMD EPYC, Intel Xeon).", "levels of the glass in our DFT code, once with HSE06 and twice with dielectric-dependent PBE0, 6 runs (102 atoms): 435 to 1,007 s each on 16 vCPUs (AMD EPYC, Intel Xeon).", "melt and quench of the insulator on the channel with PET-MAD, 10 runs (238 atoms): 648 to 1,437 s each on 16 vCPUs (AMD EPYC, Intel Xeon).", "r²SCAN relaxation of the stack in our DFT code, 10 runs (238 atoms): 270 to 818 s each on 16 vCPUs (AMD EPYC, Intel Xeon)."]}